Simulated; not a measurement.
{"formula": "Pr2SnS5", "space_group": "Pbam", "property": "electronic permittivity and Born charges", "method": {"name": "HSE06 perturbation theory, with the ions held, on the structure from r²SCAN", "program": "our DFT code", "known_error": "In our tests of HSE06 on 19 crystals without moments, the electronic permittivity was typically 2% from the measured one, and at worst 35% too low, but no tested crystal had 4f in the core."}, "notes": ["The structure's stability wasn't tested in HSE06.", "The values leave out spin–orbit coupling.", "The remaining notes are on the crystal's structure and ground state.", "Pr is calculated as trivalent, with its 4f electrons held in the core, so their moment and levels are left out. Its PAW file is pslibrary's, regenerated with an added f projector that was set by agreement with VASP.", "The ground state's values with spin–orbit coupling are our DFT code's without it, plus the changes that VASP finds in r²SCAN, since our DFT code can't add it with our PAW files that hold 4f electrons in the core."], "caution": "Some of these results are doubtful; see the notes after them.", "structure": {"cell": {"a": 7.935, "b": 11.381, "c": 3.97}, "sites": [["Pr", "4g", 0.0603, 0.3293, 0], ["Sn", "2b", 0, 0, 0.5], ["S", "2d", 0, 0.5, 0.5], ["S", "4g", 0.1811, 0.0776, 0], ["S", "4h", 0.1532, 0.8017, 0.5]], "relaxed_in": "r²SCAN", "starting_structure": "a measured one from the Crystallography Open Database"}, "values": {"electronic_permittivity": null, "refractive_index": null, "principal_refractive_indices": null, "birefringence": null, "reflectance_below_the_gap": null, "electronic_polarisability_Å3_per_formula_unit": null, "electronic_permittivity_tensor": null, "born_charges_e": null}, "ground_state": {"method": "r²SCAN", "program": "our DFT code", "energy_above_hull_meV_per_atom": 0, "magnetic_order_without_4f_moments": "none"}, "notes_on_the_results": {"notes": ["The numbers that follow are only as calculated, and are too unsure to count as results. The response to a field didn't converge with the k-points of our usual mesh, and no finer one was run.", "Electronic permittivity ε∞, with the ions held: 7.72 along a, 7.94 along b and 8.16 along c, with a mean of 7.94. Well below the gap and above the vibrations, the mean gives a refractive index of 2.818, and the birefringence is 0.079.", "Born charges in e, as means over directions: Pr +4.26, Sn +4.60 (principal values +3.75, +4.52 and +5.54), S1 −2.97 (principal values −3.58, −3.51 and −1.82), S2 −2.46 (principal values −2.74, −2.59 and −2.05), S3 −2.62.", "Where the gap without exact exchange is narrow or closed, as it is here, HSE06's electronic permittivity can be far off.", "The remaining notes are on the crystal's structure and ground state.", "The ground state's band edges weren't searched for again with spin–orbit coupling, so its gap with that may be too wide.", "In r²SCAN, a gap as narrow as this crystal's is often half the real one, or less."]}, "run_times": {"this_property": ["Our DFT code, HSE06 single point (16 atoms, 24 k-points): 2.1 min on 16 vCPUs (AMD EPYC).", "Our DFT code, HSE06 DFPT permittivity and Born charges with their ground state (16 atoms, 24 k-points): 18 min on 32 vCPUs (AMD EPYC).", "Together these used 10 vCPU-hours."]}}